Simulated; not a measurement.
{"formula": "Nd3TaO7", "space_group": "C222_1", "property": "electronic permittivity and Born charges", "method": {"name": "HSE06 perturbation theory, with the ions held, on the structure from r²SCAN", "program": "our DFT code", "known_error": "In our tests of HSE06 on 19 crystals without moments, the electronic permittivity was typically 2% from the measured one, and at worst 35% too low, but no tested crystal had 4f in the core."}, "notes": ["The indices and the reflectance, at normal incidence, hold well below the gap and above the vibrations, and the polarisability is by Clausius and Mossotti's relation. A single permittivity is a mean over directions, and the single index and the reflectance follow from the mean electronic permittivity. The principal indices are listed lowest first, and the birefringence is their spread.", "Tensors have x along a and y in the plane of a and b, and a Born tensor is that of the atom at its site's listed position, with a row for each direction of the field. An element's sites are numbered in the structure's order.", "The structure's stability wasn't tested in HSE06.", "The values leave out spin–orbit coupling.", "The remaining notes are on the crystal's structure and ground state.", "Nd is calculated as trivalent, with its 4f electrons held in the core, so their moment and levels are left out. Its PAW file is pslibrary's, regenerated with an added f projector that was set by agreement with VASP.", "The gap in r²SCAN is usually too narrow, but the 4f levels that are left out, above all Pr's and Tb's, can really lie inside a wide gap, and make the real one narrower still.", "With spin–orbit coupling a gap in r²SCAN is usually too narrow, so it needn't be nearer the real one than the gap without.", "The ground state's values with spin–orbit coupling are our DFT code's without it, plus the changes that VASP finds in r²SCAN, since our DFT code can't add it with our PAW files that hold 4f electrons in the core."], "caution": "Some of these results are doubtful; see the notes after them.", "values": {"electronic_permittivity": 4.08, "refractive_index": 2.02, "principal_refractive_indices": [2.0, 2.025, 2.034], "birefringence": 0.034, "reflectance_below_the_gap": 0.114, "electronic_polarisability_Å3_per_formula_unit": 19.5, "electronic_permittivity_tensor": [[4.1, 0, 0], [0, 4.14, 0], [0, 0, 4.0]], "born_charges_e": [{"site": "Nd1", "mean": 3.92, "tensor": [[3.72, 0, 0], [0, 3.69, 0.06], [0, 0, 4.36]]}, {"site": "Nd2", "mean": 4.1, "tensor": [[4.02, 0.05, -0.23], [0.21, 4.4, -0.02], [-0.08, -0.09, 3.87]]}, {"site": "Ta", "mean": 6.72, "tensor": [[6.98, 0, 0], [0, 6.66, -0.41], [0, -1.05, 6.51]]}, {"site": "O1", "mean": -2.71, "tensor": [[-2.86, 0, -0.24], [0, -2.88, 0], [-0.19, 0, -2.41]]}, {"site": "O2", "mean": -2.77, "tensor": [[-1.6, 0, -0.03], [0, -2.0, 0], [-0.02, 0, -4.71]]}, {"site": "O3", "mean": -2.69, "tensor": [[-2.99, 0, -0.15], [0, -2.52, 0], [-0.19, 0, -2.58]]}, {"site": "O4", "mean": -2.65, "tensor": [[-2.67, 1.39, -0.27], [1.35, -3.04, 0.26], [-0.28, 0.29, -2.24]]}, {"site": "O5", "mean": -2.68, "tensor": [[-2.98, 0.85, 0.12], [0.84, -2.85, -0.13], [0.25, -0.27, -2.22]]}]}, "structure": {"cell": {"a": 7.766, "b": 10.863, "c": 7.665}, "sites": [["Nd", "4a", -0.0335, 0, 0], ["Nd", "8c", 0.2326, 0.2689, 0.2588], ["Ta", "4a", 0.4985, 0, 0], ["O", "4b", 0, 0.1368, 0.25], ["O", "4b", 0, 0.442, 0.25], ["O", "4b", 0, 0.8704, 0.25], ["O", "8c", 0.1735, 0.3744, 0.5396], ["O", "8c", 0.1988, 0.3796, 0.9778]], "relaxed_in": "r²SCAN", "starting_structure": "a measured one from the Crystallography Open Database"}, "ground_state": {"method": "r²SCAN", "program": "our DFT code", "energy_above_hull_meV_per_atom": 0, "magnetic_order_without_4f_moments": "none"}, "notes_on_the_results": {"notes": ["The field's k-mesh was a little too coarse. So HSE06's response is corrected by two thirds of the change that r²SCAN shows from that mesh to a converged one, since HSE06's electronic permittivity changed by about that share in our tests. Uncorrected, the mean electronic permittivity is 4.01.", "The remaining notes are on the crystal's structure and ground state.", "The ground state's band edges weren't searched for again with spin–orbit coupling, so its gap with that may be too wide."]}, "run_times": {"this_property": ["Our DFT code, HSE06 single point (22 atoms, 8 k-points): 34 s on 16 vCPUs (AMD EPYC).", "Our DFT code, HSE06 DFPT permittivity and Born charges with their ground state (22 atoms, 8 k-points): 9.9 min on 16 vCPUs (Intel Xeon).", "Our DFT code, r²SCAN DFPT permittivity and Born charges with their ground state (22 atoms, 8 k-points): 4.1 min on 4 vCPUs (Intel Xeon).", "Our DFT code, r²SCAN DFPT permittivity and Born charges with their ground state (22 atoms, 36 k-points, 144-point k-mesh for the field's response in a reduced basis): 2.8 min on 16 vCPUs (AMD EPYC).", "Together these used 3.8 vCPU-hours."]}}